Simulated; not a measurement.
{"formula": "CrRh3", "space_group": "Pmmn", "property": "altermagnetism and spin splitting", "method": {"name": "r²SCAN", "program": "dft", "known_error": "Its classing of a given order agreed with a second analysis for all 137 antiferromagnets in our tests, so it is as sure as the calculated order and structure."}, "notes": ["The remaining notes are on the crystal's structure and ground state.", "r²SCAN puts the magnetic metals Cr, Fe and Co too low in energy beside many of their compounds, so one that has been made can seem unstable, most of all where that element is among its competing phases.", "r²SCAN can give a metal moments that are too large, or that the real one lacks, and can choose the wrong order."], "values": {"is_altermagnet": false, "largest_spin_moment_within_a_sphere_μB": 2.6}, "structure": {"origin_choice": 2, "cell": {"a": 4.292, "b": 5.392, "c": 4.682}, "sites": [["Cr", "2a", 0.25, 0.25, 0.1699], ["Rh", "2b", 0.25, 0.75, 0.165], ["Rh", "4e", 0.25, 0.0024, 0.6682]], "relaxed_in": "r²SCAN", "starting_structure": "a calculated one from the Alexandria database"}, "ground_state": {"method": "r²SCAN", "program": "dft", "energy_above_hull_meV_per_atom": 46, "magnetic_order": "antiferromagnetic"}, "notes_on_the_results": {"notes": ["In the calculated order, spins are parallel out to 4.29 Å, and opposed in all of the Cr–Cr pairs at 4.63 Å and in all at 4.68 Å. The real crystal's pattern can be another.", "It isn't an altermagnet, since a translation takes one spin's atoms to the other's, which makes the two spins' bands the same at every k-point. None of the orders that were searched is one.", "The remaining notes are on the crystal's structure and ground state.", "The crystal lies 46 meV per atom above another structure of this formula, one from the Materials Project in space group Pm-3m."]}}